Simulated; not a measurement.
{"formula": "MgCuP", "space_group": "P6_3mc", "property": "band gap under pressure", "method": {"name": "r²SCAN, from cells of slightly less and more volume with the shape and atoms relaxed, at 0 K", "program": "dft", "known_error": "In our tests of r²SCAN on nine mostly stiff crystals without moments, the gap's dE/d ln V was on average 1.0 eV from the measured one and its dE/dP 7 meV per GPa, though a soft crystal's error per GPa can be many times that."}, "caution": "The crystal's structure or ground state is in some doubt; see the notes after the results.", "values": {"gap_slope_with_pressure_meV_per_GPa": 26.5, "gap_slope_with_log_volume_eV": -2.48, "least_direct_gap_slope_with_log_volume_eV": -6.0, "hydrostatic_bulk_modulus_GPa": 93.5}, "structure": {"cell": {"a": 3.955, "c": 6.577}, "sites": [["Mg", "2a", 0, 0, 0], ["Cu", "2b", "1/3", "2/3", 0.2012], ["P", "2b", "1/3", "2/3", 0.8003]], "relaxed_in": "r²SCAN", "starting_structure": "a calculated one from the Open Quantum Materials Database"}, "ground_state": {"method": "r²SCAN", "program": "dft", "energy_above_hull_meV_per_atom": 48, "band_gap_eV": 0.71, "magnetic_order": "none"}, "notes_on_the_results": {"notes": ["With 2% less and more volume (steps of 0.02 in ln V), and the shape and atoms relaxed, the pressure changes by +1.98 and −1.76 GPa, which is a bulk modulus of 93.5 GPa. Each 1% of volume changes a by 0.23% and c by 0.54%.", "The r²SCAN gap changes by +46 meV when squeezed and by −53 meV when stretched, so dE/d ln V is −2.48 eV and dE/dP is 26.5 meV per GPa.", "The least direct gap changes by +126 meV when squeezed and by −115 meV when stretched, so its dE/d ln V is −6.00 eV and its dE/dP is 64.2 meV per GPa.", "The remaining notes are on the crystal's structure and ground state.", "The crystal lies 48 meV per atom above another structure of this formula, one from the Materials Project in space group Pnma.", "At its size, the gap in r²SCAN is typically 20 to 40% too narrow, by our tests, and can be under half the real one."]}, "run_times": {"this_property": ["r²SCAN relaxation in a fixed cell, 7 runs (6 atoms, 600 k-points): from 15 s (2 steps) to 36 s (4 steps) on 4 vCPUs (Intel Xeon), summing to 2.5 min.", "r²SCAN single point with band energies, 3 runs (6 atoms, 320 k-points, bands at 50 k-points): 10 to 14 s each on 4 vCPUs (Intel Xeon), summing to 37 s.", "Together these used 13 vCPU-minutes."]}}